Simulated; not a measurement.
{"formula": "BaYSe2F", "space_group": "P4/mmm", "property": "Seebeck coefficient against doping and temperature", "of": {"carriers": "holes"}, "method": {"name": "Boltzmann equation at a constant relaxation time, on HSE06's bands with spin–orbit coupling, as our own script fitted them to its levels and r²SCAN's", "program": "The DFT code and BoltzTraP2 26.3.1", "known_error": "In our only tests with gaps over 1 eV in r²SCAN, on three oxides and TiCoSb, whose gaps reach 2.2 eV, it fell short of all 14 measured coefficients, typically by a third."}, "notes": ["BoltzTraP2 interpolated the bands from 144 k-points that symmetry leaves distinct, and misses further points near the edges by about 1 meV.", "Each mass is that of one parabolic band with as many holes and the same conductivity or Seebeck coefficient.", "The values without an axis are for grains of all orientations side by side.", "While one sign of carrier conducts, the coefficient depends on how the relaxation time changes with energy, and not on its length. The second set of values has scattering in proportion to the density of states, which in doped crystals missed measurements by more, nearly always falling short, and sometimes had the wrong sign.", "Doping only moves the Fermi level in the static crystal's bands, which is crude at 10²¹ per cm³. Phonon drag and polarons are left out, and whether the crystal can be so doped or so heated isn't calculated.", "The remaining notes are on the crystal's structure and ground state.", "The gap in r²SCAN+rVV10 is typically 20 to 30% too narrow, by our tests."], "structure": {"cell": {"a": 5.564, "c": 4.335}, "sites": [["Ba", "1a", 0, 0, 0], ["Y", "1d", 0.5, 0.5, 0.5], ["Se", "2e", 0, 0.5, 0.5], ["F", "1c", 0.5, 0.5, 0]], "relaxed_in": "r²SCAN+rVV10", "starting_structure": "a calculated one from the Alexandria database"}, "values": {"net_doping_per_cm3": [1e+18, 1e+19, 1e+20, 1e+21], "seebeck_coefficient_microvolt_per_K": {"300 K": [424, 232, 84, 50], "600 K": [530, 335, 165, 92], "900 K": [615, 419, 240, 128]}, "seebeck_coefficient_with_scattering_by_density_of_states_microvolt_per_K": {"300 K": [367, 180, 43, -6], "600 K": [458, 262, 88, -2], "900 K": [516, 319, 134, 14]}, "seebeck_coefficient_by_axis_microvolt_per_K": {"a": {"300 K": [424, 233, 85, 50], "600 K": [531, 336, 166, 91], "900 K": [616, 419, 240, 126]}, "c": {"300 K": [417, 226, 74, 56], "600 K": [517, 322, 153, 105], "900 K": [610, 414, 239, 152]}}, "conductivity_over_relaxation_time_1e18_per_ohm_m_s": {"300 K": [0.059, 0.59, 5.2, 37], "600 K": [0.053, 0.52, 4.8, 35], "900 K": [0.046, 0.46, 4.3, 33]}, "conductivity_over_relaxation_time_by_axis_1e18_per_ohm_m_s": {"a": {"300 K": [0.082, 0.81, 7.3, 51], "600 K": [0.074, 0.73, 6.8, 49], "900 K": [0.064, 0.64, 6.0, 46]}, "c": {"300 K": [0.014, 0.14, 1.1, 7.0], "600 K": [0.011, 0.11, 0.98, 6.8], "900 K": [0.0095, 0.094, 0.86, 6.7]}}, "fermi_level_below_the_valence_band_top_eV": {"300 K": [-0.06, 0.0, 0.12, 0.37], "600 K": [-0.19, -0.06, 0.09, 0.34], "900 K": [-0.34, -0.16, 0.04, 0.31]}, "conductivity_mass_in_electron_masses": {"300 K": [0.47, 0.48, 0.54, 0.77], "600 K": [0.53, 0.54, 0.58, 0.8], "900 K": [0.61, 0.62, 0.65, 0.85]}, "seebeck_mass_in_electron_masses": {"300 K": [0.58, 0.59, 0.64, 1.7], "600 K": [0.66, 0.67, 0.76, 1.6], "900 K": [0.86, 0.87, 0.97, 1.6]}, "highest_power_factor_over_relaxation_time_1e10_W_per_m_K2_s": {"300 K": 9.1, "600 K": 30, "900 K": 54}, "doping_at_that_power_factor_per_cm3": {"300 K": 1e+21, "600 K": 1e+21, "900 K": 1e+21}, "seebeck_coefficient_at_that_power_factor_microvolt_per_K": {"300 K": 50, "600 K": 92, "900 K": 128}, "with_a_coefficient_of_at_least_100_microvolt_per_K": {"highest_power_factor_over_relaxation_time_1e10_W_per_m_K2_s": {"300 K": 4.0, "600 K": 26}, "doping_at_that_power_factor_per_cm3": {"300 K": 4e+19, "600 K": 7e+20}, "seebeck_coefficient_at_that_power_factor_microvolt_per_K": {"300 K": 129, "600 K": 101}}, "gap_of_these_bands_eV": 2.37}, "ground_state": {"method": "r²SCAN+rVV10", "program": "dft", "energy_above_hull_meV_per_atom": 53, "magnetic_order": "none"}, "notes_on_the_results": {"notes": ["The bands are r²SCAN's, corrected by a fit to HSE06's own levels at 54 k-points. Near the edges the fit misses a point that is left out of it by about 1 meV, on average.", "The bands have a gap of 2.37 eV, against a gap of 1.96 eV in r²SCAN with spin–orbit coupling.", "Within 0.3 eV of their top, the valence bands have maxima at A (one valley), at Γ (one valley, 0.25 eV lower) and at Γ (one valley, 0.29 eV lower). Valleys with a barrier of under 15 meV between them count as one.", "The highest power factor is sought among the dopings of 10¹⁷ to 10²¹ per cm³ that give the coefficient the carriers' own sign, and leave the Fermi level within 0.5 eV of the gap. At 300, 600 and 900 K it is still rising at one of those limits. At 300 and 600 K its coefficient is under 100 μV/K in size, so the carriers' own conduction of heat would leave a poor thermoelectric."]}, "run_times": {"this_property": ["r²SCAN single point, 2 runs (5 atoms): 5 s (72 k-points) and 9 s (300 k-points) on 4 vCPUs (AMD EPYC).", "r²SCAN single point with band energies, 2 runs (5 atoms, 72 k-points): 7 s (bands at 6 k-points) and 8 s (bands at 55 k-points) on 4 vCPUs (AMD EPYC).", "r²SCAN+SOC single point with band energies, 2 runs (5 atoms, 72 k-points): 17 s (bands at 12 k-points) and 29 s (bands at 42 k-points) on 4 vCPUs (Intel Xeon).", "r²SCAN+SOC single point with band energies, 2 runs (5 atoms, 72 k-points): 9 s (bands at 60 k-points) and 23 s (bands at 74 k-points) on 16 vCPUs (Intel Xeon).", "Gaussian-process model of a hybrid's correction to the bands, 3 runs: 1 to 2 s each on 4 vCPUs (AMD EPYC), summing to 5 s.", "HSE06+SOC single point with band energies, 2 runs (5 atoms, 54 k-points, light settings): 26 s (bands at 19 k-points) and 46 s (bands at 23 k-points) on 16 vCPUs.", "BoltzTraP2, band interpolation and Boltzmann transport (5 atoms, 6 bands, 144 irreducible k-points): 6 s on 4 vCPUs (AMD EPYC).", "BoltzTraP2, band interpolation and search for valleys (5 atoms, 6 bands, 144 irreducible k-points): 3 s on 4 vCPUs (AMD EPYC).", "Together these used 34 vCPU-minutes."]}}